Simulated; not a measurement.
{"formula": "YAu8Al2", "space_group": "C2/m", "property": "plasma frequency and Fermi velocity", "method": {"name": "r²SCAN", "program": "The DFT code and BoltzTraP2 26.3.1", "known_error": "In our tests on 28 metals, its plasma frequencies missed the measured ones by 13% in the median and were mostly too high, most of all in the magnets Fe and FeSn, at 1.7 and 2.6 times the measured."}, "notes": ["BoltzTraP2 interpolated the bands from 6231 irreducible k-points. The sums over the Fermi surface are at 300 K, without spin–orbit coupling. The plasma frequency is Drude's, unscreened. All electrons are taken to have one mean free path λ, which isn't calculated. Correlations that make electrons heavier are left out."], "values": {"plasma_frequency_eV": 4.99, "rms_fermi_velocity_1e5_m_per_s": 7.94, "resistivity_times_mean_free_path_1e-16_ohm_m2": 16.8, "lowest_plasma_frequency_eV": 3.77, "highest_plasma_frequency_eV": 6.13, "resistivity_times_mean_free_path_along_best_axis_1e-16_ohm_m2": 11.8, "resistivity_times_mean_free_path_along_worst_axis_1e-16_ohm_m2": 27.0}, "structure": {"cell": {"a": 14.01, "b": 4.244, "c": 7.574, "beta": 117.19}, "sites": [["Y", "2a", 0, 0, 0], ["Au", "4i", 0.1012, 0, 0.4707], ["Au", "4i", 0.1853, 0, 0.8961], ["Au", "4i", 0.3344, 0, 0.7071], ["Au", "4i", 0.4584, 0, 0.2643], ["Al", "4i", 0.2782, 0, 0.2965]], "relaxed_in": "r²SCAN", "starting_structure": "a calculated one from the Alexandria database"}, "ground_state": {"method": "r²SCAN", "program": "dft", "energy_above_hull_meV_per_atom": 40, "magnetic_order": "none"}, "notes_on_the_results": {"notes": ["The plasma frequency is 6.13 eV along b, 4.77 at 5° from [10−1] and 3.77 at 26° from the normal to the ab plane, with a root mean square of 4.99. On their own k-mesh, these sums have 0.27 states per eV and atom at the Fermi level.", "The resistivity times λ is 11.8 × 10⁻¹⁶ Ω m² along b, 17.6 at 8° from [10−1] and 27.0 at 28° from [101], with a harmonic mean of 16.8."]}, "run_times": {"this_property": ["r²SCAN single point with band energies, 17 runs (11 atoms, 240 k-points): from 8 s (bands at 112 k-points) to 56 s (bands at 727 k-points) on 16 vCPUs, summing to 7.2 min.", "BoltzTraP2, band interpolation and Boltzmann transport, 4 runs (11 atoms, 5 bands): from 11 s (112 irreducible k-points) to 36 s (2,181 irreducible k-points) on 4 vCPUs (AMD EPYC), summing to 72 s.", "BoltzTraP2, band interpolation and Boltzmann transport (11 atoms, 5 bands, 6,231 irreducible k-points): 94 s on 32 vCPUs (Intel Xeon).", "Together these used 2.8 vCPU-hours."]}}